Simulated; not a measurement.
{"formula": "GdNi4B", "space_group": "P6/mmm", "property": "Mössbauer parameters", "of": {"nucleus": "155Gd"}, "method": {"name": "r²SCAN", "program": "dft", "known_error": "In our tests its isomer shifts missed 17 measured ones by 0.02 mm/s on average, of a range of 0.7."}, "notes": ["The parameters are for atoms at rest. Velocities are for the γ ray of 86.5 keV. The coupling is eQVzz, for the ground level's tabulated quadrupole moment Q of +1270 mb (Stone, IAEA, INDC(NDS)-0833, 2021). A site's number counts its element's sites in the structure's order.", "The isomer shift is against a source in SmPd₃, from the density at the nucleus by a straight line that is fitted to the measured shifts of 17 sites. Thirteen of those sites are in closely related silicides, and none is in an oxide. In our tests on three metals, Vzz was 0.4 to 1.6 times the measured one.", "Spin–orbit coupling is left out, which can move the gradients at and beside Gd. In our tests it moved some heavy elements' by next to nothing, and Bi's in Bi₂Se₃ by over half.", "The gradients are those of the magnetic state, whose order, uneven filling of the orbitals or slight distortion can give a site a gradient or an asymmetry that the structure's symmetry forbids.", "The remaining notes are on the crystal's structure and ground state.", "r²SCAN can choose the wrong magnetic order in a metal."], "values": {"sites": {"Gd1": {"isomer_shift_mm_per_s": 0.23, "quadrupole_coupling_mm_per_s": 6.26, "Vzz_1e21_V_per_m2": 14.2, "asymmetry": 0, "Vzz_axis": "along c"}, "Gd2": {"isomer_shift_mm_per_s": 0.18, "quadrupole_coupling_mm_per_s": 9.2, "Vzz_1e21_V_per_m2": 20.9, "asymmetry": 0, "Vzz_axis": "along c"}}, "mean_isomer_shift_mm_per_s": 0.2}, "structure": {"cell": {"a": 4.966, "c": 6.889}, "sites": [["Gd", "1a", 0, 0, 0], ["Gd", "1b", 0, 0, 0.5], ["Ni", "2c", "1/3", "2/3", 0], ["Ni", "6i", 0.5, 0, 0.2922], ["B", "2d", "1/3", "2/3", 0.5]], "relaxed_in": "r²SCAN", "starting_structure": "a calculated one from the Materials Project"}, "ground_state": {"method": "r²SCAN", "program": "dft", "energy_above_hull_meV_per_atom": 0, "magnetic_order": "ferromagnetic"}, "notes_on_the_results": {"notes": ["No hyperfine field is given, since in our tests at Eu and Gd its contact part was 3 to 8 times the whole measured field."]}, "run_times": {"this_property": ["r²SCAN single point with electric field gradients, 2 runs (12 atoms, spin-polarised): 26 s (700 k-points) and 42 s (1,521 k-points) on 16 vCPUs (AMD EPYC)."]}}